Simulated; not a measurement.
{"formula": "Pd2Pt7GaSb2", "space_group": "Cmmm", "property": "plasma frequency and Fermi velocity", "method": {"name": "r²SCAN", "program": "The DFT code and BoltzTraP2 26.3.1", "known_error": "In our tests on 28 metals, its plasma frequencies missed the measured ones by 13% in the median and were mostly too high, most of all in the magnets Fe and FeSn, at 1.7 and 2.6 times the measured."}, "notes": ["BoltzTraP2 interpolated the bands from 3318 irreducible k-points. The sums over the Fermi surface are at 300 K, without spin–orbit coupling. The plasma frequency is Drude's, unscreened. All electrons are taken to have one mean free path λ, which isn't calculated. Correlations that make electrons heavier are left out."], "values": {"plasma_frequency_eV": 3.54, "rms_fermi_velocity_1e5_m_per_s": 3.26, "resistivity_times_mean_free_path_1e-16_ohm_m2": 15.3, "lowest_plasma_frequency_eV": 2.47, "highest_plasma_frequency_eV": 4.18, "resistivity_times_mean_free_path_along_best_axis_1e-16_ohm_m2": 12.1, "resistivity_times_mean_free_path_along_worst_axis_1e-16_ohm_m2": 24.1}, "structure": {"cell": {"a": 5.496, "b": 5.612, "c": 12.812}, "sites": [["Pd", "4k", 0, 0, 0.3059], ["Pt", "2a", 0, 0, 0], ["Pt", "4j", 0, 0.2367, 0.5], ["Pt", "8m", 0.25, 0.25, 0.1493], ["Ga", "2b", 0.5, 0, 0], ["Sb", "4l", 0, 0.5, 0.3267]], "relaxed_in": "r²SCAN", "starting_structure": "a calculated one from the Alexandria database"}, "ground_state": {"method": "r²SCAN", "program": "dft", "energy_above_hull_meV_per_atom": 79, "magnetic_order": "none"}, "notes_on_the_results": {"notes": ["The plasma frequency is 4.18 eV along a, 3.75 along b and 2.47 along c, with a root mean square of 3.54. On their own k-mesh, these sums have 0.74 states per eV and atom at the Fermi level.", "The resistivity times λ is 12.1 × 10⁻¹⁶ Ω m² along a, 13.8 along b and 24.1 along c, with a harmonic mean of 15.3."]}, "run_times": {"this_property": ["r²SCAN single point with band energies, 13 runs (12 atoms, 300 k-points): from 15 s (bands at 213 k-points) to 58 s (bands at 614 k-points) on 16 vCPUs, summing to 5.8 min.", "BoltzTraP2, band interpolation and Boltzmann transport, 4 runs (12 atoms, 9 bands): from 4 s (86 irreducible k-points) to 10 s (1,228 irreducible k-points) on 4 vCPUs (AMD EPYC), summing to 23 s.", "BoltzTraP2, band interpolation and Boltzmann transport (12 atoms, 9 bands, 3,318 irreducible k-points): 43 s on 32 vCPUs (AMD EPYC).", "Together these used 1.9 vCPU-hours."]}}